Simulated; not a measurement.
{"title": "Cr dissolved in Mo₂C", "series": ["Cr in conducting carbides, between the sites", "Cr in conducting carbides, on a metal's site", "Guests in Mo₂C, between the sites", "Guests in Mo₂C, on the Mo site"], "method": "Plane-wave PAW DFT in our DFT code, in a neutral periodic cell of the ideal crystal, of fixed size, at 0 K, with no zero-point energy or spin–orbit coupling. The learned potential PET-OMat-S 1.0 proposed starting structures, and gives none of the values. r²SCAN relaxed them with quicker settings: a 2×2×2 k-mesh, a smearing of 0.2 eV, coarser grids, larger cores for a host's late metals, and plane waves that fade out around 390 eV. r²SCAN's energies are single points at those structures, on a 6×6×5 mesh (interpolated from a coarser one) with that cutoff at 510 eV and a search for lower electronic and magnetic states, and are extrapolated from a smearing of 0.1 eV to none. PBEsol, RPBE and optB86b-vdW gave single points on the coarse mesh, with spin only where r²SCAN has moments and with those structures stretched to each one's own lattice, and take r²SCAN's correction for the mesh.", "definitions": "A solution energy is that of putting one guest atom in the crystal, and is positive where that costs energy. The guest comes from body-centred cubic Cr, begun antiferromagnetic, whose atoms' moments, in μB, are 2.5 in r²SCAN, 0.0 in PBEsol, 1.4 in RPBE and 0.8 in optB86b-vdW. A removed host atom goes to a reservoir at either of two limits. Each is where the host meets that pure element (body-centred cubic Mo; diamond) or, if that comes first, where the other element's vacancies cost nothing. Each method has its own limits, which are named as in r²SCAN. These are outer bounds, which ignore antisites, the host's other compounds and any that the guest would form. A relaxation volume is by how much the defect would swell the crystal at a fixed shape (which the bulk modulus also assumes), from the cell's pressure. The strain energy is roughly what that swelling would take off the solution energy, and hasn't been taken off. A route's highest saddle includes the making of any vacancy, and so is its activation energy in equilibrium, along its easiest direction. Routes and sites that aren't listed aren't compared, and may be lower.", "known_errors": "These solution energies haven't been checked against measurements. Interstitials' barriers in compounds haven't been checked against measurements. In compounds, activation energies were on average 51% off the measured ones, and 9 of 10 were too high. That misses our mark for the values. In tests, a final mesh 1.6 times as dense moved 9 solution energies by 0.03 eV on average (0.9% of their size, and 0.06 eV at most). Cells of twice the size moved 15 solution energies by 0.05 eV on average (1.4% of their size, and 0.19 eV at most). VASP in our DFT code's place moved 9 solution energies by 0.01 eV on average (0.3% of their size, and 0.03 eV at most).", "host": {"name": "Mo₂C", "structure": "anti-α-PbO₂ type", "space_group": "Pbcn (60)", "r²SCAN lattice constants, Å": [4.725, 6.052, 5.209], "r²SCAN bulk modulus, GPa": 308, "supercell": "144 sites, at least 12.05 Å from their images", "formation energy, eV per atom": {"r²SCAN": -0.17, "PBEsol": -0.2, "RPBE": -0.18, "optB86b-vdW": -0.19}, "r²SCAN mean Bader charges, e": {"Mo": 0.8, "C": -1.61}, "r²SCAN chemical potentials, in eV from the pure elements'": {"Mo-rich": {"Mo": 0.0, "C": -0.51}, "C-rich": {"Mo": -0.25, "C": 0.0}}}, "sites": {"on the Mo site": {"solution energy, eV": {"against pure Mo": {"r²SCAN": 0.41, "PBEsol": 0.37, "RPBE": 0.33, "optB86b-vdW": 0.36}, "Mo-rich": {"r²SCAN": 0.41, "PBEsol": 0.37, "RPBE": 0.33, "optB86b-vdW": 0.36}, "C-rich": {"r²SCAN": 0.15, "PBEsol": 0.07, "RPBE": 0.06, "optB86b-vdW": 0.08}}, "agreement": "r²SCAN, PBEsol, RPBE and optB86b-vdW put its value against pure Mo from 0.33 to 0.41 eV, a spread of 20% of r²SCAN's value.", "in r²SCAN": {"guest's nearest atoms' distances, Å": {"C": [2.05, 2.05, 2.07]}, "guest's Bader charge, e": 0.92, "guest's Bader volume, Å³": 10.5, "guest's moment, μB": 2.14, "relaxation volume, Å³": -2.4, "guest's moment in the other methods, μB": {"PBEsol": 0.0, "RPBE": 1.16, "optB86b-vdW": 0.23}, "those distances in the perfect crystal, Å": {"C": [2.1, 2.1, 2.13]}, "guest's distance from the site, Å": 0.01, "largest move of a host atom, Å": 0.07, "strain energy of the fixed cell, eV": 0.0, "atoms around the guest (x y z from it, Å)": "C -1.15 -0.02 1.69; C -1.16 1.44 -0.87; C 1.13 -1.50 -0.86; Mo 2.31 0.00 -1.76; Mo 2.35 1.49 0.85; Mo -2.37 1.47 0.83; Mo 2.36 -1.54 0.82; Mo -2.35 -1.55 0.85; Mo 0.01 1.47 -2.58; Mo -2.40 0.01 -1.77; Mo 0.01 1.46 2.61; Mo -0.03 3.02 0.01; Mo -0.04 -3.02 0.01; Mo -0.03 -1.56 -2.59; Mo -0.04 -1.55 2.62"}}, "added, as an interstitial": {"solution energy, eV": {"r²SCAN": 4.48, "PBEsol": 4.19, "RPBE": 4.23, "optB86b-vdW": 4.05}, "agreement": "r²SCAN, PBEsol, RPBE and optB86b-vdW put it from 4.05 to 4.48 eV, a spread of 10% of r²SCAN's value.", "in r²SCAN": {"form": "The guest lies off the sites, 1.41 Å from the nearest. Empty or shared site: Mo (1.4 Å from the guest). An atom of Mo lies off the sites, 2.16 Å from the guest.", "guest's nearest atoms' distances, Å": {"C": [2.13, 2.27, 2.28, 2.62], "Mo": [2.16, 2.3, 2.4, 2.51, 2.54]}, "guest's Bader charge, e": 0.54, "guest's Bader volume, Å³": 9.2, "guest's moment, μB": 0.0, "relaxation volume, Å³": 11.2, "atoms around the guest (x y z from it, Å)": "C 2.02 0.54 0.39; Mo 1.51 -1.35 -0.75; C -0.17 -2.23 0.43; C -0.15 -0.83 -2.12; Mo -1.56 0.70 -1.53; Mo -1.57 -0.97 1.54; Mo 1.02 2.25 -0.42; Mo 0.96 0.67 2.26; C -2.51 0.64 0.40; Mo -1.36 2.13 1.30; Mo -1.36 -2.31 -1.27; C -0.18 -0.88 3.10; Mo 0.97 0.65 -3.05; Mo 1.00 -2.34 2.14", "strain energy of the fixed cell, eV": 0.07}}}, "compared": {"Mo-rich": {"lowest of these sites": {"r²SCAN": "Mo site", "PBEsol": "Mo site", "RPBE": "Mo site", "optB86b-vdW": "Mo site"}, "each route's highest saddle over the guest on its lowest site, eV": {"as an interstitial": {"r²SCAN": 4.95, "PBEsol": 4.77, "RPBE": 4.72, "optB86b-vdW": 4.62}, "by Mo vacancies": {"r²SCAN": 4.98, "PBEsol": 5.59, "RPBE": 4.92, "optB86b-vdW": 5.28}}, "lowest of these routes": {"r²SCAN": "as an interstitial", "PBEsol": "as an interstitial", "RPBE": "as an interstitial", "optB86b-vdW": "as an interstitial"}}, "C-rich": {"lowest of these sites": {"r²SCAN": "Mo site", "PBEsol": "Mo site", "RPBE": "Mo site", "optB86b-vdW": "Mo site"}, "each route's highest saddle over the guest on its lowest site, eV": {"as an interstitial": {"r²SCAN": 5.2, "PBEsol": 5.08, "RPBE": 4.99, "optB86b-vdW": 4.9}, "by Mo vacancies": {"r²SCAN": 4.73, "PBEsol": 5.29, "RPBE": 4.65, "optB86b-vdW": 5.0}}, "lowest of these routes": {"r²SCAN": "by Mo vacancies", "PBEsol": "as an interstitial", "RPBE": "by Mo vacancies", "optB86b-vdW": "as an interstitial"}}}, "run_times": ["r²SCAN relaxation of the perfect supercell, in our DFT code (144 atoms): 133 s on 16 vCPUs (AMD EPYC).", "r²SCAN single points at the full cutoff, on the fine mesh with a search for lower electronic states, and on the coarse mesh, in our DFT code (144 atoms): 819 s on 32 vCPUs (AMD EPYC).", "single points in PBEsol, RPBE, optB86b-vdW, in our DFT code (144 atoms): 348 s on 8 vCPUs (AMD EPYC).", "relaxations of a reference crystal or molecule in each functional, in our DFT code, 8 runs (1 to 12 atoms): 5 to 75 s each on 8 vCPUs (AMD EPYC).", "a search for single sites' forms with the learned potential PET-OMat-S 1.0, which only proposes structures (144 atoms): 101 s on 4 vCPUs (AMD EPYC).", "r²SCAN relaxations of one site, in our DFT code (144 atoms): 659 s on 8 vCPUs (AMD EPYC 9755).", "r²SCAN single points at the full cutoff, on the fine mesh with a search for lower electronic states, and on the coarse mesh, in our DFT code, 6 runs (144 to 145 atoms): 38 to 59 s each on one H100.", "single points in PBEsol, RPBE, optB86b-vdW, in our DFT code, 2 runs (144 to 145 atoms): 39 to 54 s each on one H100.", "a search for forms and paths with the learned potential PET-OMat-S 1.0, which only proposes structures (145 atoms): 1,778 s on 8 vCPUs (Intel Xeon).", "a stretch of the search for the lowest path, which is many r²SCAN relaxations and elastic bands, in our DFT code (145 atoms): 2,693 s on one H100."]}